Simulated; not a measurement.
{"reaction": "Al(acac)3 → Al(acac)2 + acac", "what": "Loss of acac from tris(acetylacetonato)aluminium as a radical, in the gas", "ligands": {"acac": "acetylacetonato"}, "about": "Each species is calculated as one uncharged molecule in vacuum, in its lowest form found, whatever its form in a real solid, liquid or vapour. Molecules are chosen to fill series, and some have never been made.", "series": ["Loss of acac from M(acac)3 as a radical, in the gas", "Loss of X from AlX3 as a radical, in the gas", "Loss of acac from Al(acac)Z2 as a radical, in the gas"], "method": {"program": "The DFT code, in Gaussian basis sets, with all electrons and scalar relativity (X2C).", "structures": "Shapes, conformers and spins were searched with the learned potential OrbMol-v2. The lowest few of each spin were then relaxed in PBE0-D3(BJ), which also gave the harmonic vibrations. That used x2c-TZVPPall on C and H, and the energies' basis on other atoms.", "energies": "Single points on those structures, each with a search for lower electronic states, in x2c-TZVPPall (quadruple zeta from K on) with added diffuse functions, and with no counterpoise correction. Open shells are unrestricted, and so is a singlet where that lowers it. Each species has the spin that is lowest in ωB97M-V, which is the main method. ωB97M(2) is a double hybrid.", "thermal_terms": "An ideal gas at 1 bar, of rigid rotors with PBE0-D3(BJ)'s unscaled harmonic vibrations. The entropy of modes under about 100 cm⁻¹ is damped by Grimme's formula. Only one conformer counts, so entropies and free energies of floppy molecules are rough. All the methods share these terms, and the spin–orbit shift.", "charges_and_bond_orders": "Intrinsic charges and spin populations come from the DFT code's own form of intrinsic atomic orbitals, and bond orders are Wiberg–Mayer indices in similar orbitals.", "spin_orbit_coupling": "Only degenerate radicals' first-order lowering is counted, from their PBE0 orbitals, or for a free atom from the DFT code's built-in PBE atom."}, "check_against_measurements": "This reaction counts as unchecked, as the check had too few cases like it. On 36 measured main-group bond enthalpies (nearly all to H, halogens or alkyls, and none of them to Ga or In), ωB97M-V is off by a mean of 10 kJ/mol (3.1%), and passes the marks that were set beforehand.", "check_of_the_search": "Of 139 random reactions that were searched again, with 2.5 times the effort and other random starts, 0 of 263 species and 2 of 32 saddles came out over 4 kJ/mol lower. The largest fall in a barrier was 41 kJ/mol (13%). The reaction enthalpies moved by a mean of 0.1 kJ/mol (0.04%). That leaves out 1 whose repeat hadn't ended.", "doubts": ["Some of these results are doubtful; see the notes after them."], "products_less_reactants": {"enthalpy_at_298_K_kJ_per_mol": {"ωB97M-V": 467.6, "PBE0-D3(BJ)": 406.0, "r²SCAN-D4": 396.7, "ωB97M(2)": 466.7}, "agreement": "The 4 values agree on its sign. They span 71 kJ/mol, or 15% of ωB97M-V's.", "its_parts_kJ_per_mol": {"ωB97M-V electronic energy": 485.7, "spin–orbit shift": 0.0, "PBE0-D3(BJ) zero-point energy": -18.7, "heating to 298 K": 0.6}, "PBE0-D3(BJ)_entropy_at_298_K_J_per_mol_K": 212, "ωB97M-V_Gibbs_energy_at_1_bar_kJ_per_mol": {"298 K": 404, "500 K": 358, "700 K": 312}, "D3(BJ)_dispersion's_part_of_PBE0's_value_kJ_per_mol": 24.0}, "the_broken_bond_in_PBE0-D3(BJ)": {"ligand": "acac", "binds": "by 2 of its 2 possible donor atoms", "distances_Å": {"Al–O": [1.886, 1.887]}, "sum_of_those_bonds'_orders": 0.84, "ligand's_intrinsic_charge_e": -0.44, "ligand's_Bader_charge_e": -0.86, "electronic_energy_to_part_the_unrelaxed_fragments_kJ_per_mol": 617, "their_relaxation_afterwards_kJ_per_mol": {"the rest": -136, "the ligand": -57}}, "ceilings_on_the_rate": {"method": "A rough ceiling, as no path was searched: the equilibrium constant, times the rate at which the two products would rejoin if every collision of hard spheres 5 Å across did so, and at most kT/h. A barrier to rejoining, a change of spin or the need to line up makes the real rate lower, perhaps by powers of ten. It's the forward rate alone, in the high-pressure limit, so a small molecule at a reactor's pressure can be far slower, and a surface far faster. The rates aren't checked against measurements, and an error of 10 kJ/mol changes one 8-fold at 300 °C. The methods share their entropies, whose error can be tenfold too, and isn't in the spread.", "200 °C": {"log10_of_the_rate_per_s": {"ωB97M-V": -30.6, "PBE0-D3(BJ)": -23.8, "r²SCAN-D4": -22.7, "ωB97M(2)": -30.5}, "spread_across_methods_in_powers_of_ten": 7.8, "in_ωB97M-V": {"set_by": "the products' parting", "ΔH_kJ_per_mol": 467, "log10_of_the_prefactor_of_exp(−ΔH/RT)_per_s": 20.9}}, "300 °C": {"log10_of_the_rate_per_s": {"ωB97M-V": -21.5, "PBE0-D3(BJ)": -15.9, "r²SCAN-D4": -15.0, "ωB97M(2)": -21.4}, "spread_across_methods_in_powers_of_ten": 6.5, "in_ωB97M-V": {"set_by": "the products' parting", "ΔH_kJ_per_mol": 466, "log10_of_the_prefactor_of_exp(−ΔH/RT)_per_s": 21.0}}, "400 °C": {"log10_of_the_rate_per_s": {"ωB97M-V": -15.1, "PBE0-D3(BJ)": -10.3, "r²SCAN-D4": -9.6, "ωB97M(2)": -15.0}, "spread_across_methods_in_powers_of_ten": 5.5, "in_ωB97M-V": {"set_by": "the products' parting", "ΔH_kJ_per_mol": 465, "log10_of_the_prefactor_of_exp(−ΔH/RT)_per_s": 21.0}}}, "species": [{"species": "Al(acac)3", "name": "tris(acetylacetonato)aluminium", "formula": "C15H21AlO6", "spin": "singlet", "starts_relaxed": {"by the learned potential": 32, "by DFT, until clearly higher": 1}, "in_PBE0-D3(BJ)": {"bonds_to_the_centre": [{"ligand": "acac", "count": 3, "binds": "by 2 of its 2 possible donor atoms", "distances_Å": {"Al–O": [1.882, 1.882]}, "sum_of_those_bonds'_orders": 0.85, "ligand's_intrinsic_charge_e": -0.44}], "angles_degrees": {"O–Al–O": [89, 90, 91, 179, 180]}, "centre's_charge_e": {"intrinsic": 1.31, "Bader": 2.6}, "dipole_moment_D": 0.29, "highest_filled_level_eV": -6.42, "orbital_gap_eV": 5.24, "zero_point_energy_kJ_per_mol": 897.3, "entropy_at_298_K_J_per_mol_K": 687, "strongest_harmonic_infrared_bands_[cm⁻¹,km/mol]": [[1454, 447], [1515, 363], [1542, 359], [1587, 1451], [1664, 1738]], "atoms_Å": "Al 0.000 0.000 0.000; C -3.605 -0.960 1.889; C -2.437 -0.122 1.473; O -1.571 -0.705 0.760; C -2.357 1.212 1.876; C -1.285 2.034 1.527; C -1.243 3.451 2.006; O -0.307 1.668 0.815; H -3.241 -1.836 2.429; H -4.114 -1.324 0.994; H -4.311 -0.414 2.512; H -3.147 1.619 2.488; H -0.334 3.600 2.593; H -1.179 4.117 1.144; H -2.111 3.714 2.607; C 1.143 -3.783 -1.379; C 1.053 -2.614 -0.449; O 0.312 -1.665 -0.832; C 1.758 -2.626 0.756; C 1.686 -1.577 1.674; C 2.442 -1.658 2.962; O 1.006 -0.525 1.503; H 0.142 -4.192 -1.530; H 1.802 -4.564 -1.007; H 1.497 -3.437 -2.352; H 2.366 -3.485 0.995; H 2.995 -2.590 3.064; H 3.134 -0.815 3.020; H 1.742 -1.555 3.794; C -1.640 1.208 -3.654; C -0.591 0.985 -2.610; O -1.003 0.520 -1.510; C 0.742 1.292 -2.886; C 1.756 1.138 -1.938; C 3.162 1.523 -2.278; O 1.578 0.689 -0.771; H -2.126 0.255 -3.874; H -2.407 1.873 -3.251; H -1.235 1.630 -4.571; H 0.995 1.686 -3.859; H 3.812 0.658 -2.137; H 3.496 2.292 -1.579; H 3.259 1.891 -3.297"}}, {"species": "Al(acac)2", "name": "bis(acetylacetonato)aluminium", "formula": "C10H14AlO4", "spin": "doublet", "⟨S²⟩_in_ωB97M-V": 0.773, "starts_relaxed": {"by the learned potential": 32, "by DFT, until clearly higher": 1}, "in_PBE0-D3(BJ)": {"bonds_to_the_centre": [{"ligand": "acac", "count": 2, "binds": "by 2 of its 2 possible donor atoms", "distances_Å": {"Al–O": [1.749, 1.749]}, "sum_of_those_bonds'_orders": 1.15, "ligand's_intrinsic_charge_e": -0.75}], "angles_degrees": {"O–Al–O": [102, 113]}, "centre's_charge_e": {"intrinsic": 1.5, "Bader": 2.56}, "centre's_intrinsic_spin_population": 0.0, "dipole_moment_D": 0.0, "highest_filled_level_eV": -3.33, "orbital_gap_eV": 1.12, "zero_point_energy_kJ_per_mol": 593.0, "entropy_at_298_K_J_per_mol_K": 526, "strongest_harmonic_infrared_bands_[cm⁻¹,km/mol]": [[313, 1143], [699, 2237], [888, 1432], [1270, 2266], [1358, 813]], "atoms_Å": "Al 0.000 0.000 0.000; C -1.577 -2.736 2.513; C -0.578 -1.808 1.925; O -0.993 -1.152 0.864; C 0.695 -1.650 2.462; C 1.677 -0.800 1.964; C 3.018 -0.686 2.591; O 1.495 -0.038 0.908; H -1.186 -3.253 3.387; H -1.884 -3.476 1.767; H -2.478 -2.184 2.797; H 0.942 -2.236 3.336; H 3.203 0.349 2.894; H 3.116 -1.334 3.461; H 3.794 -0.944 1.864; C -1.583 3.554 -1.072; C -0.974 2.208 -1.219; O -0.715 1.594 -0.085; C -0.701 1.648 -2.462; C -0.134 0.395 -2.671; C 0.132 -0.138 -4.032; O 0.210 -0.407 -1.688; H -1.777 4.020 -2.036; H -0.922 4.202 -0.488; H -2.523 3.480 -0.515; H -0.950 2.233 -3.336; H -0.398 -1.085 -4.171; H 1.198 -0.355 -4.146; H -0.174 0.560 -4.808"}}, {"species": "acac", "name": "the neutral radical of the acetylacetonato ligand", "formula": "C5H7O2", "smiles": "CC(=O)C=C(C)[O]", "spin": "doublet", "⟨S²⟩_in_ωB97M-V": 0.77}], "notes_on_the_results": {"doubts": ["The DFT code warned of Al(acac)2 in ωB97M-V (changed spin), so that method's value is less sure.", "The DFT code warned of Al(acac)2 in ωB97M(2) (changed spin), so that method's value is less sure.", "The DFT code warned of Al(acac)2 in r²SCAN-D4 (changed spin), so that method's value is less sure."]}, "run_times": ["search over shapes, conformers and spins, with the learned potential OrbMol-v2, 3 runs (14 to 43 atoms): 49 to 247 s each on 4 vCPUs (AMD EPYC, Intel Xeon).", "PBE0-D3(BJ) relaxations and vibrations, in the DFT code, 2 runs (29 to 43 atoms): 514 to 541 s each on 16 vCPUs (AMD EPYC).", "single points in four functionals, with PBE0's charges and bond orders, in the DFT code, 2 runs (29 to 43 atoms): 220 to 370 s each on 16 vCPUs (AMD EPYC).", "PBE0-D3(BJ) relaxations and vibrations, in the DFT code (14 atoms): 62 s on 4 vCPUs (AMD EPYC).", "single points in four functionals, with PBE0's charges and bond orders, in the DFT code (14 atoms): 60 s on 4 vCPUs (AMD EPYC).", "PBE0-D3(BJ) single points of the two unrelaxed fragments, in the DFT code (29 atoms): 22 s on 16 vCPUs (AMD EPYC)."]}